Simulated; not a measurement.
{"formula": "SrSeO3", "space_group": "P2_1/m", "property": "Seebeck coefficient against doping and temperature", "of": {"carriers": "holes"}, "method": {"name": "Boltzmann equation at a constant relaxation time, on HSE06's bands with spin–orbit coupling, as our own script fitted them to its levels and r²SCAN's", "program": "The DFT code and BoltzTraP2 26.3.1"}, "notes": ["BoltzTraP2 interpolated the bands from 301 k-points that symmetry leaves distinct, and misses further points near the edges by about 1 meV.", "Each mass is that of one parabolic band with as many holes and the same conductivity or Seebeck coefficient.", "The values without an axis are for grains of all orientations side by side. In so low a symmetry the axes are the conductivity's principal ones, which are found anew at each doping and temperature.", "While one sign of carrier conducts, the coefficient depends on how the relaxation time changes with energy, and not on its length. The second set of values has scattering in proportion to the density of states, which in doped crystals missed measurements by more, nearly always falling short, and sometimes had the wrong sign.", "Doping only moves the Fermi level in the static crystal's bands, which is crude at 10²¹ per cm³. Phonon drag and polarons are left out, and whether the crystal can be so doped or so heated isn't calculated.", "The remaining notes are on the crystal's structure and ground state.", "The gap in r²SCAN is typically 20 to 30% too narrow, by our tests."], "caution": "Some of these results are doubtful; see the notes after them.", "structure": {"cell": {"a": 4.469, "b": 5.476, "c": 6.55, "beta": 107.23}, "sites": [["Sr", "2e", 0.1563, 0.25, 0.2997], ["Se", "2e", 0.4326, 0.25, 0.8422], ["O", "2e", 0.8275, 0.25, 0.8899], ["O", "4f", 0.3222, 0.0103, 0.6708]], "relaxed_in": "r²SCAN", "starting_structure": "a measured one from the Crystallography Open Database"}, "values": {"net_doping_per_cm3": [1e+18, 1e+19, 1e+20, 1e+21], "seebeck_coefficient_microvolt_per_K": {"300 K": [675, 477, 282, 110], "600 K": [754, 556, 358, 166], "900 K": [791, 593, 394, 198]}, "seebeck_coefficient_with_scattering_by_density_of_states_microvolt_per_K": {"300 K": [621, 423, 232, 79], "600 K": [720, 521, 325, 147], "900 K": [768, 570, 373, 182]}, "seebeck_coefficient_by_axis_microvolt_per_K": {"best conducting": {"300 K": [682, 484, 289, 116], "600 K": [760, 562, 364, 170], "900 K": [794, 595, 397, 199]}, "second": {"300 K": [645, 447, 250, 117], "600 K": [767, 569, 372, 185], "900 K": [814, 616, 418, 224]}, "third": {"300 K": [674, 476, 282, 55], "600 K": [696, 498, 299, 97], "900 K": [727, 529, 330, 130]}}, "conductivity_over_relaxation_time_1e18_per_ohm_m_s": {"300 K": [0.013, 0.13, 1.3, 11], "600 K": [0.011, 0.11, 1.1, 10], "900 K": [0.0098, 0.098, 0.97, 9.2]}, "conductivity_over_relaxation_time_by_axis_1e18_per_ohm_m_s": {"best conducting": {"300 K": [0.027, 0.27, 2.7, 26], "600 K": [0.025, 0.25, 2.5, 24], "900 K": [0.023, 0.23, 2.3, 22]}, "second": {"300 K": [0.0061, 0.061, 0.59, 4.3], "600 K": [0.0044, 0.044, 0.44, 4.2], "900 K": [0.0043, 0.043, 0.43, 4.2]}, "third": {"300 K": [0.0049, 0.049, 0.48, 3.9], "600 K": [0.0036, 0.036, 0.35, 2.6], "900 K": [0.0024, 0.024, 0.24, 1.8]}}, "fermi_level_below_the_valence_band_top_eV": {"300 K": [-0.14, -0.08, -0.02, 0.07], "600 K": [-0.34, -0.22, -0.1, 0.05], "900 K": [-0.55, -0.37, -0.19, 0.01]}, "conductivity_mass_in_electron_masses": {"300 K": [2.2, 2.2, 2.2, 2.5], "600 K": [2.6, 2.6, 2.6, 2.8], "900 K": [2.9, 2.9, 2.9, 3.1]}, "seebeck_mass_in_electron_masses": {"300 K": [4.1, 4.1, 4.1, 4.0], "600 K": [3.8, 3.8, 3.7, 3.6], "900 K": [3.3, 3.3, 3.3, 3.2]}, "highest_power_factor_over_relaxation_time_1e10_W_per_m_K2_s": {"300 K": 15, "600 K": 28, "900 K": 36}, "doping_at_that_power_factor_per_cm3": {"300 K": 5e+20, "600 K": 9e+20, "900 K": 1e+21}, "seebeck_coefficient_at_that_power_factor_microvolt_per_K": {"300 K": 150, "600 K": 172, "900 K": 198}, "gap_of_these_bands_eV": 5.14}, "ground_state": {"method": "r²SCAN", "program": "dft", "energy_above_hull_meV_per_atom": 0, "magnetic_order": "none"}, "notes_on_the_results": {"notes": ["The bands are r²SCAN's, corrected by a fit to HSE06's own levels at 58 k-points. Near the edges the fit misses a point that is left out of it by about 4 meV, on average.", "The bands have a gap of 5.14 eV, against a gap of 4.24 eV in r²SCAN with spin–orbit coupling.", "Within 0.3 eV of their top, the valence bands have maxima at a point near k = (0.5, 0.29, −0.5) (2 valleys). Here k is in the reciprocal axes of the conventional cell. Valleys with a barrier of under 15 meV between them count as one.", "The highest power factor is sought among the dopings of 10¹⁷ to 10²¹ per cm³ that give the coefficient the carriers' own sign, and leave the Fermi level within 0.5 eV of the gap. At 900 K it is still rising at one of those limits."], "on_the_method": {"known_error": "In our only tests with gaps over 1 eV in r²SCAN, on three oxides and TiCoSb, whose gaps reach 2.2 eV, it fell short of all 14 measured coefficients, typically by a third."}}, "run_times": {"this_property": ["r²SCAN+SOC single point with band energies, 7 runs (10 atoms, 60 k-points): from 8 s (bands at 11 k-points) to 24 s (bands at 109 k-points) on 16 vCPUs (AMD EPYC), summing to 1.7 min.", "Gaussian-process model of a hybrid's correction to the bands, 3 runs: 1 to 2 s each on 4 vCPUs (AMD EPYC), summing to 5 s.", "HSE06+SOC single point with band energies, 2 runs (10 atoms, 24 k-points, light settings): 81 s (bands at 20 k-points) and 88 s (bands at 27 k-points) on 16 vCPUs (AMD EPYC).", "BoltzTraP2, band interpolation and Boltzmann transport (10 atoms, 8 bands, 301 irreducible k-points): 9 s on 4 vCPUs (AMD EPYC).", "BoltzTraP2, band interpolation and search for valleys (10 atoms, 8 bands, 301 irreducible k-points): 5 s on 4 vCPUs (AMD EPYC).", "Together these used 73 vCPU-minutes."]}}